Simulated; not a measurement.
{"material": "amorphous SiO₂/largely crystalline HfO₂ with an oxide layer of 50% Gd and 50% Sc, at 3.6×10¹⁴ cations/cm²", "family": "thinner and thicker dipole layers between amorphous silica and largely crystalline hafnia", "design": {"dopant": "Gd", "codopant": "Sc", "share": 50, "cations": 4}, "added_cations_1e14_per_cm2": {"Gd": 1.81, "Sc": 1.81}, "method": "Learned potentials made this structure. NEP89 quenched the two films, and PET-MAD relaxed them, and then, with every mass set to 25 u, melted the middle of the stack at 5000 K, held it at 3200 K for 4.5 ps, cooled it to 1400 K in 9 ps and then to 100 K, and relaxed it. r²SCAN in VASP at 420 eV (PAW, Γ point, dipole correction) then relaxed it for up to 12 steps, towards 0.12 eV/Å. Atoms tagged 0 stayed where the potentials put them, and those tagged 2 moved as one body. A threshold shift is the vacuum step of a blank, which is the same stack with a layer of HfO₂, less this stack's. The learned potential is poor for open 4f shells, so it melted Y in place of Gd, and only the DFT relaxation tells the two apart. There Gd is trivalent, with its 4f electrons held in the core, so their levels are left out of the gap. Our DFT code has no PAW file of Eu, Gd or Yb with 4f in the core, so VASP calculated these cells. The undoped ones are our DFT code's. The blank's layer has as many cations as this one. What HSE06 adds to the blank is taken from a blank with eight. No cell was tested for whether bonds still join the silica to the hafnia.", "check_against_measurements": "At this dose the method failed its check. With La, Al and Y, mean shifts from the blank were 0.165 V off, where predicting no shift gives 0.166, though the three came out in the measured order. From the stack with no layer, which wasn't the check's zero, they were 0.05 V off. The measured values were interpolated or scaled from other doses, and the other elements and quantities are unchecked at this one. Measured with Gd alone, in other stacks: about −0.35 V from a cap of unknown dose, though +0.11 V without the gate's silicon overlayer (Caraveo-Frescas et al., Applied Physics Letters, 2012). Measured with Sc alone, in other stacks: −0.05 V for a whole film of its oxide, with fixed charge taken out (Adachi et al., ECS Transactions 11(4), 157, 2007).", "limits": "There is no silicon channel, gate metal or fixed charge, and the layer was put at the interface by hand. The potentials have no explicit long-range electrostatics. PET-MAD's energies favour large dipoles more than r²SCAN's do, so it probably exaggerates differences between layers. The slab's free faces can set its gap. The melt's height is fixed by an assumed volume for each oxide, which the added thickness mostly repeats.", "note": "This is one small glass. Its step scatters from glass to glass by 0.6 to 1.2 V, depending on the layer, so only the mean of many is a prediction. A state's shares are of its weight inside VASP's PAW spheres, and another division would give other shares.", "zero_of_the_shifts": "The blank only adds HfO₂ to HfO₂, which should shift nothing, yet its vacuum step lies 0.21 ± 0.05 V from that of the stack with no layer, for an unknown cause. So the zero of these shifts is unsure by about that much, and those from the blank were mostly more negative than the measured ones. This layer's mean shift is negative from the blank and positive from the stack with no layer, so the calculation doesn't show which way it moves a threshold.", "threshold_shift_of_all_cells_V": {"mean": -0.132, "standard_error": 0.083, "cells": 128, "mean_from_the_stack_with_no_layer": 0.081}, "r2SCAN": {"vacuum_step_hafnia_less_silica_eV": -2.156, "slab_gap_eV": 3.809, "highest_filled_state_shares": {"O": 0.95, "Si": 0.0, "Hf": 0.03, "Gd": 0.01, "Sc": 0.01}, "lowest_empty_state_shares": {"O": 0.15, "Si": 0.0, "Hf": 0.85, "Gd": 0.0, "Sc": 0.0}, "threshold_shift_V": 0.745, "largest_force_left_eV_per_angstrom": 0.126, "dopants": {"Gd": {"effective_coordination_number": 5.24, "oxygen_bond_angstrom": 2.32, "share_of_its_oxygens_on_Si": 0.67, "share_of_its_oxygens_on_Hf": 0.67}, "Sc": {"effective_coordination_number": 5.02, "oxygen_bond_angstrom": 2.089, "share_of_its_oxygens_on_Si": 0.42, "share_of_its_oxygens_on_Hf": 0.75}}, "Si_O_Si_bridges": 41, "oxygens_on_one_Si": 14, "O_O_bonds": 0}, "structure_from_the_learned_potentials": {"cell_angstrom": [10.5, 10.5, 28.0], "elements": "O Si O Si O O Si Si O Si O Si O O O O Si O O O O Si Si O O O Si O O O O O Si O O O O Si O O O O Si O O Si Si Si O O O Si O O Si O O O O O O Si Si O O O O O Si Si Si Si O Hf O O Hf O O O Hf Hf O O O Hf O Hf O Hf O O Hf O O O O Hf O O O O O Hf Hf O O Hf Hf O O Hf Hf O Hf O O Hf O O O O O O O O Hf O Hf O Hf O O O O O O Hf O O O Hf Hf Hf O O O Gd O O Gd O Sc Sc", "tags": "0011100001111100010101111001100101010111011010111111001101100000000000111122222221121211112122221211111121212222222221211112222111221212111121111111111111", "positions_angstrom": [[10.264, 2.8, 5.541], [2.263, 7.018, 7.086], [4.495, 6.326, 13.597], [6.474, 0.062, 12.548], [3.455, 6.786, 11.217], [3.798, 2.827, 8.33], [10.419, 5.594, 7.581], [8.931, 3.667, 6.05], [3.517, 6.931, 6.082], [4.472, 7.351, 12.365], [3.913, 3.09, 11.331], [3.464, 2.403, 9.923], [10.172, 0.22, 14.035], [4.188, 8.837, 9.889], [2.628, 7.058, 8.666], [5.298, 7.05, 7.906], [6.586, 6.3, 8.499], [6.704, 9.356, 13.537], [7.691, 7.498, 8.564], [8.581, 6.786, 10.865], [1.378, 5.684, 6.902], [10.003, 8.085, 15.704], [4.036, 10.022, 13.871], [9.591, 2.428, 10.125], [0.482, 0.381, 11.015], [4.754, 1.205, 6.389], [3.985, 2.627, 6.726], [6.182, 10.295, 10.986], [0.708, 2.732, 12.256], [5.816, 10.239, 8.36], [1.142, 0.468, 6.171], [3.895, 8.842, 12.784], [9.658, 3.0, 8.611], [2.714, 0.495, 14.134], [2.437, 2.69, 6.178], [10.274, 4.955, 13.635], [10.167, 6.987, 8.358], [7.064, 6.329, 11.372], [1.363, 3.065, 14.678], [5.027, 0.74, 13.218], [7.506, 3.908, 5.264], [1.616, 8.516, 10.636], [5.066, 10.181, 9.827], [3.308, 9.922, 7.481], [7.851, 0.956, 15.231], [5.055, 7.336, 6.319], [0.552, 9.581, 10.059], [9.038, 7.523, 9.461], [6.47, 5.643, 9.99], [7.83, 0.987, 12.598], [9.563, 8.965, 9.94], [0.169, 3.435, 13.621], [1.452, 8.335, 6.578], [1.031, 9.946, 8.578], [2.962, 7.803, 10.063], [4.013, 0.879, 10.001], [5.306, 8.948, 6.096], [1.845, 2.4, 10.03], [5.958, 7.482, 11.696], [5.923, 6.235, 5.454], [10.247, 4.506, 8.763], [1.723, 9.815, 7.156], [6.281, 4.722, 6.025], [6.855, 5.044, 7.514], [4.933, 3.802, 6.097], [8.547, 2.899, 7.433], [9.44, 5.187, 6.36], [0.447, 2.175, 8.026], [0.943, 2.064, 6.457], [4.836, 10.209, 7.054], [0.522, 1.982, 10.82], [8.796, 1.02, 13.9], [9.791, 6.562, 16.328], [9.313, 8.887, 18.63], [0.65, 6.348, 22.673], [0.645, 8.79, 22.734], [9.4, 2.402, 22.312], [2.396, 6.397, 20.714], [4.146, 6.347, 22.671], [2.397, 1.15, 20.73], [2.396, 7.643, 22.303], [4.088, 4.109, 17.093], [10.279, 1.547, 16.605], [9.397, 9.122, 20.921], [9.367, 7.946, 14.247], [5.899, 2.402, 22.312], [4.619, 2.586, 18.445], [6.156, 1.186, 18.594], [9.569, 4.039, 17.145], [2.156, 6.43, 18.618], [5.894, 6.401, 20.714], [2.354, 5.176, 17.003], [0.649, 4.984, 21.196], [2.397, 3.868, 20.915], [7.648, 8.79, 22.736], [0.648, 3.546, 22.731], [7.838, 10.382, 19.116], [9.397, 7.646, 22.305], [2.446, 0.134, 17.115], [4.225, 0.029, 19.089], [9.06, 9.12, 16.64], [0.974, 2.516, 18.766], [5.826, 0.192, 17.006], [9.389, 5.82, 18.294], [4.147, 10.236, 21.212], [4.49, 3.806, 15.036], [9.4, 6.398, 20.717], [1.101, 0.286, 15.46], [7.649, 10.238, 21.215], [5.899, 3.872, 20.917], [7.649, 1.104, 22.689], [2.398, 2.4, 22.312], [0.647, 10.236, 21.213], [9.401, 3.868, 20.913], [7.651, 4.984, 21.194], [0.651, 1.103, 22.689], [4.146, 8.788, 22.733], [9.757, 1.608, 18.657], [4.149, 1.102, 22.688], [2.718, 2.601, 16.853], [3.003, 8.023, 18.064], [9.31, 2.605, 14.086], [4.136, 5.402, 18.973], [5.899, 9.126, 20.925], [7.651, 3.547, 22.727], [5.898, 1.154, 20.73], [5.897, 7.644, 22.303], [5.663, 5.346, 16.828], [5.899, 5.415, 14.691], [0.938, 8.845, 15.724], [4.147, 4.984, 21.196], [2.396, 9.122, 20.922], [7.609, 5.047, 19.053], [9.398, 1.149, 20.731], [0.245, 10.394, 19.026], [7.646, 6.349, 22.667], [7.795, 2.231, 17.961], [2.761, 1.495, 18.543], [7.994, 7.412, 18.557], [4.46, 9.348, 15.269], [4.147, 3.545, 22.728], [8.358, 2.805, 16.067], [4.148, 9.378, 17.292], [6.091, 6.412, 18.514], [7.546, 4.275, 15.129], [0.602, 5.079, 19.1], [7.232, 5.525, 12.78], [6.926, 9.096, 15.628], [5.683, 8.08, 17.529], [0.26, 7.518, 18.585], [3.442, 2.657, 13.415], [7.008, 6.952, 15.164], [1.028, 3.603, 16.791], [8.741, 6.08, 14.237]]}, "structure_after_r2SCAN": {"cell_angstrom": [10.5, 10.5, 28.0], "elements": "O Si O Si O O Si Si O Si O Si O O O O Si O O O O Si Si O O O Si O O O O O Si O O O O Si O O O O Si O O Si Si Si O O O Si O O Si O O O O O O Si Si O O O O O Si Si Si Si O Hf O O Hf O O O Hf Hf O O O Hf O Hf O Hf O O Hf O O O O Hf O O O O O Hf Hf O O Hf Hf O O Hf Hf O Hf O O Hf O O O O O O O O Hf O Hf O Hf O O O O O O Hf O O O Hf Hf Hf O O O Gd O O Gd O Sc Sc", "tags": "0011100001111100010101111001100101010111011010111111001101100000000000111122222221121211112122221211111121212222222221211112222111221212111121111111111111", "positions_angstrom": [[10.264, 2.8, 5.541], [2.263, 7.018, 7.086], [4.645, 6.288, 13.562], [6.694, 0.008, 12.439], [3.502, 6.747, 11.197], [3.798, 2.827, 8.33], [10.419, 5.594, 7.581], [8.931, 3.667, 6.05], [3.517, 6.931, 6.082], [4.564, 7.293, 12.311], [4.004, 3.115, 11.264], [3.528, 2.381, 9.897], [10.418, 0.125, 13.875], [4.221, 8.817, 9.887], [2.628, 7.058, 8.666], [5.298, 7.05, 7.906], [6.586, 6.3, 8.499], [6.967, 9.289, 13.396], [7.691, 7.498, 8.564], [8.631, 6.717, 10.829], [1.378, 5.684, 6.902], [10.322, 7.948, 15.487], [4.251, 9.969, 13.763], [9.646, 2.431, 10.132], [0.501, 0.353, 11.002], [4.754, 1.205, 6.389], [3.985, 2.627, 6.726], [6.308, 10.235, 10.906], [0.901, 2.668, 12.178], [5.816, 10.239, 8.36], [1.142, 0.468, 6.171], [4.036, 8.807, 12.68], [9.658, 3.0, 8.611], [2.923, 0.426, 14.033], [2.437, 2.69, 6.178], [10.447, 4.922, 13.419], [10.167, 6.987, 8.358], [7.123, 6.258, 11.314], [1.581, 3.118, 14.56], [5.262, 0.674, 13.146], [7.506, 3.908, 5.264], [1.642, 8.493, 10.632], [5.112, 10.153, 9.828], [3.308, 9.922, 7.481], [8.124, 0.858, 15.09], [5.055, 7.336, 6.319], [0.569, 9.55, 10.057], [9.05, 7.515, 9.448], [6.49, 5.585, 9.96], [8.051, 0.943, 12.464], [9.575, 8.941, 9.963], [0.377, 3.42, 13.499], [1.452, 8.335, 6.578], [1.031, 9.946, 8.578], [2.991, 7.784, 10.062], [4.091, 0.867, 10.044], [5.306, 8.948, 6.096], [1.918, 2.309, 9.958], [6.044, 7.426, 11.64], [5.923, 6.235, 5.454], [10.247, 4.506, 8.763], [1.723, 9.815, 7.156], [6.281, 4.722, 6.025], [6.855, 5.044, 7.514], [4.933, 3.802, 6.097], [8.547, 2.899, 7.433], [9.44, 5.187, 6.36], [0.447, 2.175, 8.026], [0.943, 2.064, 6.457], [4.836, 10.209, 7.054], [0.597, 1.94, 10.757], [9.048, 0.937, 13.748], [10.091, 6.432, 16.112], [9.646, 8.713, 18.44], [0.97, 6.177, 22.435], [0.965, 8.619, 22.497], [9.719, 2.231, 22.074], [2.716, 6.226, 20.476], [4.465, 6.176, 22.434], [2.717, 0.979, 20.492], [2.716, 7.472, 22.066], [4.384, 3.967, 16.943], [10.567, 1.391, 16.432], [9.716, 8.951, 20.683], [9.539, 7.88, 14.094], [6.218, 2.231, 22.074], [4.927, 2.416, 18.24], [6.462, 1.04, 18.385], [9.841, 3.924, 16.922], [2.461, 6.28, 18.4], [6.213, 6.23, 20.476], [2.676, 5.053, 16.808], [0.969, 4.814, 20.958], [2.716, 3.697, 20.677], [7.967, 8.619, 22.498], [0.967, 3.376, 22.493], [8.161, 10.214, 18.89], [9.716, 7.475, 22.067], [2.72, -0.01, 16.919], [4.52, -0.123, 18.88], [9.481, 9.026, 16.472], [1.255, 2.331, 18.582], [6.105, 0.062, 16.811], [9.695, 5.673, 18.071], [4.467, 10.065, 20.974], [4.767, 3.709, 14.91], [9.719, 6.227, 20.48], [1.332, 0.102, 15.308], [7.968, 10.067, 20.977], [6.218, 3.701, 20.679], [7.968, 0.934, 22.451], [2.717, 2.229, 22.075], [0.967, 10.066, 20.975], [9.72, 3.697, 20.675], [7.97, 4.813, 20.956], [0.97, 0.932, 22.451], [4.465, 8.617, 22.495], [10.049, 1.413, 18.426], [4.468, 0.931, 22.45], [3.006, 2.483, 16.68], [3.278, 7.874, 17.851], [9.561, 2.527, 13.982], [4.439, 5.234, 18.787], [6.218, 8.955, 20.687], [7.97, 3.376, 22.489], [6.217, 0.983, 20.492], [6.216, 7.473, 22.066], [5.929, 5.23, 16.67], [6.099, 5.325, 14.54], [1.28, 8.651, 15.419], [4.466, 4.813, 20.958], [2.716, 8.952, 20.684], [7.931, 4.905, 18.84], [9.718, 0.978, 20.494], [0.563, 10.212, 18.823], [7.965, 6.178, 22.429], [8.089, 2.085, 17.786], [3.048, 1.336, 18.33], [8.309, 7.26, 18.284], [4.708, 9.243, 15.12], [4.466, 3.374, 22.491], [8.597, 2.718, 15.898], [4.433, 9.233, 17.11], [6.404, 6.277, 18.309], [7.755, 4.169, 14.986], [0.914, 4.906, 18.857], [7.298, 5.412, 12.693], [7.27, 8.989, 15.483], [5.958, 7.964, 17.412], [0.571, 7.342, 18.376], [3.601, 2.616, 13.33], [7.237, 6.826, 15.051], [1.314, 3.504, 16.665], [8.916, 6.002, 14.068]]}, "run_times": ["melt and quench of 2 cells with the learned potential PET-MAD, 64 runs (154 atoms): 2,725 to 5,747 s each on 4 vCPUs (AMD EPYC, Intel Xeon).", "r²SCAN relaxation in VASP, 128 runs (154 atoms): 889 to 4,118 s each on 16 vCPUs (AMD EPYC, Intel Xeon).", "HSE06 single point in VASP, 4 runs (154 atoms): 1,072 to 1,148 s each on 16 vCPUs (AMD EPYC, Intel Xeon)."]}